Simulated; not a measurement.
{"formula": "Cs2RbF3", "space_group": "I4/mmm", "property": "lattice thermal conductivity", "of": {"temperature_K": 300}, "method": {"name": "the phonons' Boltzmann equation with three-phonon, four-phonon and isotope scattering, and wave-like tunnelling between branches, on forces from r²SCAN", "program": "The DFT code, phono3py 4.13 and FourPhonon 1.3, with our own scripts for the force constants", "known_error": "In our tests near 300 K, some in PBEsol, crystals that were too anharmonic for this method or had imaginary modes came out at 0.3 to 4 times the measured value."}, "notes": ["Cs and Rb are ordered here on sites with like surroundings, over which a real sample may mix them at random. The conductivity is the ordered model's. Scattering by disorder is left out, so the disordered alloy's may be several times lower, above all where it mixes unlike masses.", "An element's sites are numbered in the order in which the structure lists them.", "Wavevectors q are in the reciprocal axes of the conventional cell.", "The remaining notes are on the crystal's structure and ground state.", "The gap of a halide in r²SCAN is typically 25 to 35% too narrow, by our tests."], "caution": "Some of these results are doubtful; see the notes after them.", "values": {"conductivity_W_per_m_K": null}, "structure": {"cell": {"a": 4.175, "c": 17.682}, "sites": [["Cs", "4e", 0, 0, 0.3346], ["Rb", "2a", 0, 0, 0], ["F", "2b", 0, 0, 0.5], ["F", "4e", 0, 0, 0.1591]], "relaxed_in": "r²SCAN", "starting_structure": "a calculated one, made by putting other elements into a structure from the Materials Project or the Crystallography Open Database and relaxing it with the learned potential PET-OMat"}, "ground_state": {"method": "r²SCAN", "program": "dft", "energy_above_hull_meV_per_atom": 10, "magnetic_order": "none"}, "notes_on_the_results": {"notes": ["The conductivity isn't settled, since in displacements as large as thermal motion's at 300 K the cubic forces are 34.0% of the harmonic ones, and we trust force constants of the lattice at rest only up to 30%. The fitted force constants give no imaginary phonon.", "Its phonons' widths are on average 19.3% of their frequencies, counting none as over 100%, where we trust this perturbation theory only up to 8%. Without four-phonon scattering, whose calculated rates are unsure once they are so high, the mean width would be 10.0%. The solution itself came to 1.11 W/(m K), as a mean over directions. That and the figures below may be far off, and count as no values. In our tests, crystals that were too anharmonic mostly came out at 0.4 to 0.9 times their measured conductivities, but CuI at 4 times. The force constants were fitted to the forces in 108 randomly displaced supercells, with Born charges found by perturbation theory with r²SCAN.", "By direction, the solution came to 1.18 W/(m K) in the plane of a and b, and 0.96 along c.", "The heat capacity is 1.57 MJ/(m³ K). In displacements as large as classical thermal motion's, the cubic forces are 34% of the harmonic ones. The strongest bonds set that figure, which says little of a loosely held atom. Over all the modes, most of which carry little heat, the phonons' widths are on average 19.3% of their frequencies, and would be 10.0% without four-phonon scattering. Four-phonon collisions make 21% of the scattering of those that carry the heat.", "Half of the heat is carried by phonons below 28 cm⁻¹, and nine tenths below 64, in a spectrum that reaches 261. Half is carried by free paths of over 13 nm, in modes that hold 1.3% of the heat capacity. Half is carried by phonons that are faster than 1.3 km/s, and half by those that live longer than 9.0 ps. These medians follow whichever modes still carry the heat, so more scattering can raise them.", "By frequency, in steps of 10 cm⁻¹ from zero, the shares of the heat are 13, 20, 20, 15, 13, 6, 4, 2 and 2%, with 4% above 90. By branch, counted from the lowest at each wavevector, the first 6 carry 40, 20, 16, 3, 5 and 5%, and the other 12 together 11%.", "These are the 8 modes with the largest shares of the heat on this mesh of 1,734 wavevectors, each with its number of equivalent wavevectors, its frequency, speed and lifetime, and their joint share: branch 1 at q = (1/17, 0, 0), ×4, 6 cm⁻¹, 1.3 km/s, 250 ps, 4.4%; branch 3 at q = (1/17, 0, 0), ×4, 14 cm⁻¹, 3.0 km/s, 30 ps, 2.9%; branch 3 at q = (1/17, 0, 1/3), ×8, 23 cm⁻¹, 3.0 km/s, 13 ps, 2.8%; branch 1 at q = (1/17, 1/17, 1/3), ×8, 11 cm⁻¹, 1.3 km/s, 80 ps, 2.6%; branch 1 at q = (1/17, 1/17, 0), ×4, 8 cm⁻¹, 1.2 km/s, 170 ps, 2.2%; branch 1 at q = (0, 0, 1/3), ×2, 8 cm⁻¹, 1.2 km/s, 180 ps, 2.0%; branch 2 at q = (0, 0, 1/3), ×2, 8 cm⁻¹, 1.2 km/s, 180 ps, 2.0%; branch 2 at q = (1/17, 1/17, 0), ×4, 8 cm⁻¹, 1.2 km/s, 130 ps, 1.9%. The modes nearest Γ also stand for the longer waves that the mesh misses, so their shares, and those of the lowest frequencies, depend on the mesh. The four-phonon rates are sampled at random, so the lifetime and share of a mode that is scattered mostly that way can be far off.", "It would be 25% higher without four-phonon scattering, the same with one isotope of each element, and the same by relaxation times. Tunnelling between modes gives 16% of it, or 0.18 W/(m K), which is left out of the shares of the heat above. Our own correction for the longest sound waves, which phono3py's mesh samples poorly, gives 9% of the conductivity. In grains of 100 nm, whose walls scatter every phonon, it is 0.89 W/(m K), or 80% as much. That includes 0.18 W/(m K) of tunnelling, which was calculated again with the walls' scattering added to the modes' widths. Of the heat in those grains, tunnelling aside, half is carried below 34 cm⁻¹ and nine tenths below 70, and the lowest three branches carry 70%. With tunnelling, the conductivity within such a grain is 0.95 W/(m K) along a, 0.95 along b and 0.76 along c. Tunnelling isn't calculated again for the mean values without four-phonon scattering and with one isotope of each element, but is held at 0.18 W/(m K).", "By the fitted force constants, the lowest optical mode at Γ is 35 cm⁻¹, moving the atoms mostly perpendicular to c, with 88% of its kinetic energy on Cs and 12% on F (12% on F2); and the lowest mode of the waves that double the cell, at the zone-boundary point q = (0, 0, 1), is 21 cm⁻¹, moving the atoms mostly perpendicular to c, with 88% of its kinetic energy on Cs and 12% on F (12% on F2). Under 40 cm⁻¹ the fit can be off by tens of cm⁻¹, and can hide a weak instability. A mode can be low because its atoms are heavy, so these shares needn't show which atom is held most loosely.", "At 300 K its phonons are strongly damped. Heat then also shifts their frequencies, which is left out, and can change the value by a third or more.", "A separate calculation of its harmonic spectrum, by frozen waves, found no imaginary mode at its own wavevectors."]}, "run_times": {"this_property": ["Drawing of randomly displaced supercells: 1 s on 4 vCPUs (AMD EPYC).", "r²SCAN single point, 112 runs: from 3 s (18 atoms, 6 k-points) to 11 s (30 atoms, 8 k-points) on 4 vCPUs (AMD EPYC), summing to 13 min.", "r²SCAN DFPT permittivity and Born charges with their ground state (6 atoms, 64 k-points, further k-points of its own for the field's response): 8 s on 4 vCPUs (AMD EPYC).", "phono3py and FourPhonon, phonon Boltzmann transport with three-phonon scattering and randomly sampled four-phonon processes, after a fit of force constants to given forces (6 atoms, 1,734 three-phonon q-points): 3.3 min on 16 vCPUs (AMD EPYC).", "Together these used 1.7 vCPU-hours."]}}